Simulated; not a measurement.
{"fragment": "CNH2", "formula": "CH2N", "face": "NiSi(010)", "about": "Part of a network of reactions for the thermal atomic layer deposition of NiSi on itself. The slab was cut from the crystal at rev-vdW-DF2's lattice (a = 5.156, b = 3.364, c = 5.600 Å), and is 6.7 Å thick, with its lowest 40% of atoms held and Ni and Si outermost. In rev-vdW-DF2 its surface energy is 16% above that of the lowest face that was tried, (111), at chemical potentials midway between those of the film's equilibria with its two neighbouring solids. In rev-vdW-DF2's tests of this slab with Cl, CO and an adatom, a finer k-mesh than the energies' moved an energy of adsorption by up to 0.01 eV (0.9%), a wider cell (where the site was the same) by 0.05 eV (3.9%), and more held layers by 0.03 eV (2.3%), where the percentages are of those energies' mean size. Large adsorbates in the wide cell also shift the top atoms sideways, by up to 0.5 Å, which those tests don't cover. ", "method": "Plane-wave PAW DFT. rev-vdW-DF2 made the structures and vibrations, from starts that learned potentials proposed, and r²SCAN+rVV10, optB88-vdW and RPBE are single points on those structures. optB88-vdW is close kin to rev-vdW-DF2, so their agreement shows little, and RPBE has no dispersion, so it binds large fragments too weakly. A star marks what is adsorbed. Each fragment is alone in its cell on a clean face, where a film that grows is crowded and rough. Energies are electronic, with no zero-point energy unless they say so. The slab is Ni40Si40, with its lowest 32 atoms held, in a cell of 1.16 nm² by 22.5 Å, with a dipole correction. Its k-mesh is 2×2 shifted for structures and 3×3 shifted for energies, which are extrapolated from a Gaussian smearing of 0.2 eV. Each energy had a search for lower electronic states. rev-vdW-DF2's also tested for a magnet, and the other methods have spin only where it found one. Free molecules and solids were relaxed in rev-vdW-DF2 too, in cells and meshes of their own, and each method has one cutoff for them and the slab. Atoms count as bonded within 1.22 times the sum of their covalent radii plus 0.1 Å, and hollows of different stacking aren't told apart. Wavenumbers are with the slab held still, so by the reduced mass the stretch of a bond to one of its atoms is too low, by up to about half where that atom is much the lighter.", "search": "The learned potential PET-MAD relaxed 40 starts, which were made by docking it at random sites. It then tried 16 changes to the lowest. Another learned potential relaxed 96 more starts. DFT relaxed 5 of the proposed structures.", "known_errors": ["Against 9 binding energies of H, O and small molecules on Ru, Rh and Ir, derived from measurements, the mean absolute error was 0.33 eV (29% of the mean size) in rev-vdW-DF2, 0.49 (43%) in r²SCAN+rVV10, 0.33 (29%) in optB88-vdW and 0.29 (25%) in RPBE. In rev-vdW-DF2, all of them were too strong. RPBE's error is mostly that of NH₃ and two alkanes, which it binds too weakly or not at all. In rev-vdW-DF2, 7 differences between them of over 0.2 eV (0.61 on average) were 25% off, and 100% had the right sign. So rev-vdW-DF2 missed our pass mark (0.2 eV and 25%, with differences under 50% off and 85% right in sign). Trends between faces are barely tested. No measured case had a halogen, a precursor or a large ligand, or was on Mo or a compound.", "A random 75 early fragments were searched again, about three times as hard and from another seed. In rev-vdW-DF2 that found a state over 0.1 eV lower (3% of a mean formation energy) in 6 of them, by at most 0.8 eV. The larger ones among them had had about 50 to 65 starts on PET-MAD, where later ones have 112."], "first_starts_that_became_something_else_on_PET-MAD": {"CNH* + H*": 1}, "formation_energy_eV": {"reaction": "CH4(g) + NH3(g) → CNH2* + 2.5 H2(g)", "rev-vdW-DF2": 1.15, "r²SCAN+rVV10": 1.18, "optB88-vdW": 1.17, "RPBE": 1.9, "range": "0.75 eV, 56% of their mean size (0.03 eV without RPBE)", "signs": "agree"}, "in_rev-vdW-DF2": {"bonded": "C to 1 Ni and 2 Si; N to 1 Ni", "bonds_to_the_slab_Å": {"C1–Si(s)": [1.89, 1.9], "C1–Ni(s)": [2.2], "N2–Ni(s)": [2.07]}, "own_bonds_Å": {"C1–N2": 1.41, "N2–H3": 1.02, "N2–H4": 1.02}, "bader_charge_e": -1.27, "bader_charges_e": {"C1": -1.0, "N2": -1.07, "H3": 0.4, "H4": 0.41}, "work_function_eV": {"clean": 5.01, "with_it": 4.36}, "d_band_centre_of_the_bonded_atoms_when_clean_eV": -1.77, "largest_move_of_a_slab_atom_Å": 0.17, "wavenumbers_cm-1": "205 261 350 389 560 635 697 1116 1137 1559 3331 3447", "poses_and_their_eV_above_it_on_the_structures_mesh": [["C to 1 Ni and 2 Si; N to 1 Ni", 0.0], ["C to 2 Ni and 1 Si; N to 1 Ni", 0.4], ["C to 1 Ni and 2 Si; N to 1 Si", 0.44]], "structure_Å": "C1 0.00 0.00 0.86; N2 -0.94 0.54 1.77; H3 -0.80 1.50 2.09; H4 -1.34 -0.09 2.47; Si(s) 1.40 0.98 0.03; Si(s) -0.48 -1.64 0.07; Ni(s) -2.03 0.24 0.03"}, "run_times": ["a search for a fragment's poses with the learned potential PET-MAD (84 atoms): 255 s on 16 vCPUs (Intel Xeon).", "relaxations with a learned potential, and not DFT (84 atoms): 16 s on one shared H100.", "rev-vdW-DF2 relaxation of a slab, 6 runs (80 to 84 atoms): 40 to 173 s each on 16 vCPUs (AMD EPYC, Intel Xeon).", "rev-vdW-DF2 single point on a slab, with a search for lower electronic states, 3 runs (80 to 84 atoms): 25 to 288 s each on 16 vCPUs (AMD EPYC, Intel Xeon).", "r²SCAN+rVV10 single point on a slab, with a search for lower electronic states, 2 runs (80 to 84 atoms): 243 to 480 s each on 16 vCPUs (Intel Xeon).", "optB88-vdW single point on a slab, with a search for lower electronic states, 2 runs (80 to 84 atoms): 48 to 161 s each on 16 vCPUs (Intel Xeon).", "RPBE single point on a slab, with a search for lower electronic states, 2 runs (80 to 84 atoms): 28 to 71 s each on 16 vCPUs (AMD EPYC, Intel Xeon).", "rev-vdW-DF2 force constants of an adsorbate by finite differences in the DFT code (84 atoms): 433 s on 16 vCPUs (Intel Xeon)."]}